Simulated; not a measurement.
{"material": "HfSi", "structure_type": "FeB type", "space_group": "Pnma (62)", "method": "Plane-wave PAW DFT, on a perfect, fully ordered crystal. r²SCAN, PBEsol and RPBE each relaxed it at 0 K within its space group, and searched its primitive cell for a lower electronic or magnetic state. Each keeps its own lattice. The main method is r²SCAN, whose lattice and moments any further method takes, with no such search. Spin–orbit coupling is left out unless it's named. The linearised Boltzmann equation was solved with harmonic phonons and their couplings from density-functional perturbation theory. It leaves out thermal expansion, anharmonicity, defects, and scattering by other electrons or by spins. A mean resistivity is that of the mean conductivity. A mean free path is the Fermi surface's ρλ over the resistivity, unless it's weighted by the current.", "lab_check": "This method missed its lab check. At room temperature the main method differed from the measured phonon-limited resistivities of 10 compounds by a factor of 1.6 on average (7 too low). Studies of one compound can differ by 70%. It differed from 16 less certain values, most of which include defects' resistance, by a factor of 1.9 on average (15 too low).", "conventional_cell_by_method": {"r²SCAN": {"a_A": 6.8676, "b_A": 3.7711, "c_A": 5.2262}, "PBEsol": {"a_A": 6.8264, "b_A": 3.7564, "c_A": 5.2028}, "RPBE": {"a_A": 6.946, "b_A": 3.8166, "c_A": 5.2799}}, "primitive_cell_in_r²SCAN": {"vectors_A": [[6.8676, 0.0, 0.0], [0.0, 3.7711, 0.0], [0.0, 0.0, 5.2262]], "fractional_sites": [["Hf", 0.6755, 0.25, 0.3742], ["Hf", 0.3245, 0.75, 0.6258], ["Hf", 0.8245, 0.75, 0.8742], ["Hf", 0.1755, 0.25, 0.1258], ["Si", 0.543, 0.25, 0.8608], ["Si", 0.457, 0.75, 0.1392], ["Si", 0.957, 0.75, 0.3608], ["Si", 0.043, 0.25, 0.6392]]}, "by_method": {"r²SCAN": {"resistivity_uohm_cm": {"295 K": {"along a": 18.3, "along b": 16.9, "along c": 18.3, "mean": 17.8}, "373 K": {"along a": 24.1, "along b": 22.2, "along c": 24.0, "mean": 23.4}, "673 K": {"along a": 46.4, "along b": 42.9, "along c": 45.5, "mean": 44.9}}, "at_295_K": {"mean_free_path_nm": {"along a": 17.7, "along b": 17.3, "along c": 18.5}, "current_weighted_mean_free_path_nm": {"along a": 18.7, "along b": 18.4, "along c": 19.5}}, "on_the_0_K_Fermi_surface": {"electron_phonon_coupling": 0.145, "transport_coupling": {"along a": 0.145, "along b": 0.147, "along c": 0.141}, "log_mean_phonon_meV": 20.7, "squared_plasma_energy_eV2": {"along a": 8.54, "along b": 9.42, "along c": 8.34}}}, "PBEsol": {"resistivity_uohm_cm": {"295 K": {"along a": 17.8, "along b": 17.2, "along c": 17.2, "mean": 17.4}, "373 K": {"along a": 23.5, "along b": 22.6, "along c": 22.6, "mean": 22.9}, "673 K": {"along a": 45.1, "along b": 44.0, "along c": 43.0, "mean": 44.0}}, "at_295_K": {"mean_free_path_nm": {"along a": 17.5, "along b": 16.8, "along c": 18.4}, "current_weighted_mean_free_path_nm": {"along a": 18.5, "along b": 18.1, "along c": 19.5}}, "on_the_0_K_Fermi_surface": {"electron_phonon_coupling": 0.14, "transport_coupling": {"along a": 0.14, "along b": 0.143, "along c": 0.137}, "log_mean_phonon_meV": 20.5, "squared_plasma_energy_eV2": {"along a": 8.44, "along b": 8.95, "along c": 8.54}}}, "RPBE": {"resistivity_uohm_cm": {"295 K": {"along a": 20.9, "along b": 19.3, "along c": 20.8, "mean": 20.3}, "373 K": {"along a": 27.4, "along b": 25.3, "along c": 27.1, "mean": 26.6}, "673 K": {"along a": 52.2, "along b": 48.7, "along c": 51.1, "mean": 50.6}}, "at_295_K": {"mean_free_path_nm": {"along a": 15.6, "along b": 15.2, "along c": 16.3}, "current_weighted_mean_free_path_nm": {"along a": 16.6, "along b": 16.3, "along c": 17.3}}, "on_the_0_K_Fermi_surface": {"electron_phonon_coupling": 0.153, "transport_coupling": {"along a": 0.152, "along b": 0.155, "along c": 0.147}, "log_mean_phonon_meV": 19.4, "squared_plasma_energy_eV2": {"along a": 7.8, "along b": 8.61, "along c": 7.62}}}, "r²SCAN with spin–orbit coupling": {"resistivity_uohm_cm": {"295 K": {"along a": 24.2, "along b": 21.5, "along c": 28.2, "mean": 24.3}, "373 K": {"along a": 31.7, "along b": 28.2, "along c": 36.8, "mean": 31.8}, "673 K": {"along a": 59.5, "along b": 53.7, "along c": 67.5, "mean": 59.7}}, "at_295_K": {"mean_free_path_nm": {"along a": 16.4, "along b": 16.3, "along c": 16.9}, "current_weighted_mean_free_path_nm": {"along a": 17.5, "along b": 17.5, "along c": 18.0}}, "on_the_0_K_Fermi_surface": {"electron_phonon_coupling": 0.137, "transport_coupling": {"along a": 0.137, "along b": 0.14, "along c": 0.134}, "log_mean_phonon_meV": 20.8, "squared_plasma_energy_eV2": {"along a": 6.0, "along b": 6.89, "along c": 5.01}}}}, "mean_resistivity_at_295_K": {"range_across_methods_as_percent_of_their_mean": 35.0, "over_copper's_in_the_same_functional": {"r²SCAN": 10.7, "PBEsol": 10.7, "RPBE": 10.9, "r²SCAN with spin–orbit coupling": 14.7}}, "convergence_in_r²SCAN_at_295_K": {"meshes": {"electrons": [8, 16, 12], "phonons": [2, 4, 3], "scattering": [8, 16, 12]}, "compared_with": "only a scattering mesh of half the divisions", "largest_change_of_the_resistivity_along_an_axis_percent": -1.3}, "run_times": ["r²SCAN relaxation of the crystal, with a search for lower electronic states, in the DFT code (8 atoms): 134 s on 16 vCPUs (AMD EPYC).", "PBEsol relaxation of the crystal, with a search for lower electronic states, in the DFT code (8 atoms): 67 s on 32 vCPUs (AMD EPYC).", "RPBE relaxation of the crystal, with a search for lower electronic states, in the DFT code (8 atoms): 79 s on 32 vCPUs (AMD EPYC).", "r²SCAN phonons and phonon-limited resistivity, in the DFT code, 2 runs (8 atoms): 4,308 to 7,876 s each on 32 vCPUs (AMD EPYC).", "PBEsol phonons and phonon-limited resistivity, in the DFT code, 2 runs (8 atoms): 2,694 to 4,793 s each on 32 vCPUs (AMD EPYC).", "RPBE phonons and phonon-limited resistivity, in the DFT code, 2 runs (8 atoms): 3,531 to 5,083 s each on 32 vCPUs (AMD EPYC).", "r²SCAN with spin–orbit coupling phonons and phonon-limited resistivity, in the DFT code, in which at least one calculation stopped for want of memory: 12,353 s on 32 vCPUs (AMD EPYC).", "r²SCAN with spin–orbit coupling phonons and phonon-limited resistivity, in the DFT code, 2 runs (8 atoms): 866 to 1,286 s each on one H200.", "phonons and phonon-limited resistivity in the DFT code, with no result as it passed its time limit: 18,004 s on 32 vCPUs (AMD EPYC)."]}